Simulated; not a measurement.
{"material": "amorphous Al₀.₈Dy₀.₂O₁.₅ on GaN", "family": "amorphous insulators on GaN and silicon carbide", "design": {"channel": "GaN", "host": "Al", "guest": "Dy", "share": 0.2, "nitrogen": 0}, "what": "one periodic stack of amorphous Al₀.₈Dy₀.₂O₁.₅ and GaN(0001), with two interfaces", "formula": "Al40Dy10Ga120H18N120O84", "method": "Quenched from the melt with the learned potential PET-MAD, and partly relaxed in r²SCAN (our DFT code) with the channel's inner planes held. The barriers use this stack's line-up, HSE06 edges for the channel, and dielectric-dependent PBE0 edges for the vibrating glass. The channel is two mirrored halves, whose backs are capped with hydrogen and face each other across a gap.", "check_against_measurements": {"summary": "Barriers for holes were compared with 18 photoemission values from three groups, mostly of simple oxides on GaN. A change of insulator within one group's values was 0.63 eV off, against 1.03 eV for predicting no change, but among the metal oxides alone it was hardly better than predicting no change. Barriers for electrons failed the same check (1.6 eV off, no better than no change), and oxynitrides, the interface's own dipole and the other properties are unchecked.", "properties": {"barrier for holes": {"bar": "missed, with an error in a change of 0.63 eV, where 0.5 was allowed and predicting no change gives 1.03", "least_change_taken_as_resolved": "0.65 eV"}}, "failed": {"barrier for electrons": "an error in a change of 1.63 eV, against a bar of 0.50 and 1.60 for predicting no change"}}, "known_limit": "Against 12 measured cases on GaN and SiC, ten of this method's conduction edges were within about 0.8 eV, as often high as low. MgO's was about 3 eV too low, and that of an oxide of Al and Ti 1.5 eV too high. So a change in the barrier for electrons between insulators was no better than predicting none. Where our DFT code holds a lanthanide's 4f shell in the core, it uses pslibrary's PAW files with an added f projector. That projector was set by agreement with VASP, so a repeat in VASP isn't wholly independent.", "caveats": ["The learned potential treated Dy as Y. DFT has Dy with its 4f shell in the core, so the edges leave out any 4f levels.", "By our own rule, a cell is partly crystallised if its cations' strongest Bragg peak is over half a perfect crystal's. Glassy ones have 0.15 to 0.4 of it, and some lie between.", "The hybrid's gaps of these glasses can miss those of real films by about 2 eV either way. Silica's is 9.9 eV against a measured 8.9 (Afanas'ev and Stesmans, 2000), and MgO's barriers on GaN are 2.3 eV for holes and 0.1 for electrons, against a measured 1.2 and 2.8 (Supardan and colleagues, 2019)."], "against_photoemission": "This very pair wasn't compared. In the check's Al₂O₃ on GaN, the insulator's conduction edge over the channel's valence edge is 0.13 eV above the median of 3 series of measurements (whose values span 0.8 eV), and the barrier for holes is within 0.1 eV of the median of 2 series of measurements (whose values span 0.8 eV). This design may miss by another amount.", "quench_ps": 13.8, "partly_crystallised": false, "strongest_bragg_peak_of_the_cations": 0.214, "barriers_ev": {"electrons": 2.819, "holes": 0.845}, "r2scan_gap_at_one_k_point_ev": 1.619, "largest_force_left_ev_angstrom": 0.345, "structure_from_learned_potential": {"lattice_angstrom": [[9.567, 5.524, 0.0], [-9.567, 5.524, 0.0], [0.0, 0.0, 46.424]], "sites_fractional": [["Ga", 0.0066, 0.5023, 0.6051], ["Ga", 0.1678, 0.8274, 0.6013], ["Ga", 0.0033, 0.9987, 0.6025], ["Ga", 0.1716, 0.3277, 0.6057], ["Ga", 0.3336, 0.6662, 0.6022], ["Ga", 0.332, 0.1597, 0.6067], ["Ga", 0.5029, 0.5038, 0.6035], ["Ga", 0.6678, 0.8377, 0.6019], ["Ga", 0.4982, 0.9991, 0.6024], ["Ga", 0.6631, 0.3341, 0.6073], ["Ga", 0.8371, 0.666, 0.6023], ["Ga", 0.8341, 0.1701, 0.603], ["N", 0.1676, 0.662, 0.5883], ["N", 0.3333, 0.9994, 0.5898], ["N", 0.1709, 0.1636, 0.5902], ["N", 0.3337, 0.4976, 0.5908], ["N", 0.4993, 0.8339, 0.5888], ["N", 0.4955, 0.3312, 0.592], ["N", 0.6711, 0.6706, 0.5897], ["N", 0.8367, 0.0026, 0.5903], ["N", 0.6647, 0.1698, 0.5908], ["N", 0.8344, 0.4959, 0.5917], ["N", 0.0018, 0.8307, 0.5894], ["N", 0.0053, 0.3335, 0.5915], ["Ga", 0.1664, 0.6654, 0.5473], ["Ga", 0.3335, 0.0009, 0.548], ["Ga", 0.1682, 0.1669, 0.5485], ["Ga", 0.333, 0.499, 0.5485], ["Ga", 0.4995, 0.8334, 0.5474], ["Ga", 0.4991, 0.3322, 0.5493], ["Ga", 0.6671, 0.667, 0.5478], ["Ga", 0.834, 0.0006, 0.548], ["Ga", 0.6664, 0.1679, 0.5485], ["Ga", 0.8334, 0.4983, 0.549], ["Ga", 0.0001, 0.833, 0.5476], ["Ga", 0.0015, 0.3339, 0.549], ["N", 0.0, 0.5, 0.5346], ["N", 0.1667, 0.8333, 0.5346], ["N", 0.0, 0.0, 0.5346], ["N", 0.1667, 0.3333, 0.5346], ["N", 0.3333, 0.6667, 0.5346], ["N", 0.3333, 0.1667, 0.5346], ["N", 0.5, 0.5, 0.5346], ["N", 0.6667, 0.8333, 0.5346], ["N", 0.5, 0.0, 0.5346], ["N", 0.6667, 0.3333, 0.5346], ["N", 0.8333, 0.6667, 0.5346], ["N", 0.8333, 0.1667, 0.5346], ["Ga", 0.0, 0.5, 0.4925], ["Ga", 0.1667, 0.8333, 0.4925], ["Ga", 0.0, 0.0, 0.4925], ["Ga", 0.1667, 0.3333, 0.4925], ["Ga", 0.3333, 0.6667, 0.4925], ["Ga", 0.3333, 0.1667, 0.4925], ["Ga", 0.5, 0.5, 0.4925], ["Ga", 0.6667, 0.8333, 0.4925], ["Ga", 0.5, 0.0, 0.4925], ["Ga", 0.6667, 0.3333, 0.4925], ["Ga", 0.8333, 0.6667, 0.4925], ["Ga", 0.8333, 0.1667, 0.4925], ["N", 0.1667, 0.6667, 0.4787], ["N", 0.3333, 1.0, 0.4787], ["N", 0.1667, 0.1667, 0.4787], ["N", 0.3333, 0.5, 0.4787], ["N", 0.5, 0.8333, 0.4787], ["N", 0.5, 0.3333, 0.4787], ["N", 0.6667, 0.6667, 0.4787], ["N", 0.8333, 1.0, 0.4787], ["N", 0.6667, 0.1667, 0.4787], ["N", 0.8333, 0.5, 0.4787], ["N", 0.0, 0.8333, 0.4787], ["N", 1.0, 0.3333, 0.4787], ["Ga", 0.1667, 0.6667, 0.4365], ["Ga", 0.3333, 1.0, 0.4365], ["Ga", 0.1667, 0.1667, 0.4365], ["Ga", 0.3333, 0.5, 0.4365], ["Ga", 0.5, 0.8333, 0.4365], ["Ga", 0.5, 0.3333, 0.4365], ["Ga", 0.6667, 0.6667, 0.4365], ["Ga", 0.8333, 1.0, 0.4365], ["Ga", 0.6667, 0.1667, 0.4365], ["Ga", 0.8333, 0.5, 0.4365], ["Ga", 0.0, 0.8333, 0.4365], ["Ga", 1.0, 0.3333, 0.4365], ["N", 0.0, 0.5, 0.4228], ["N", 0.1667, 0.8333, 0.4228], ["N", 0.0, 0.0, 0.4228], ["N", 0.1667, 0.3333, 0.4228], ["N", 0.3333, 0.6667, 0.4228], ["N", 0.3333, 0.1667, 0.4228], ["N", 0.5, 0.5, 0.4228], ["N", 0.6667, 0.8333, 0.4228], ["N", 0.5, 0.0, 0.4228], ["N", 0.6667, 0.3333, 0.4228], ["N", 0.8333, 0.6667, 0.4228], ["N", 0.8333, 0.1667, 0.4228], ["Ga", 0.0, 0.5, 0.3806], ["Ga", 0.1667, 0.8333, 0.3806], ["Ga", 0.0, 0.0, 0.3806], ["Ga", 0.1667, 0.3333, 0.3806], ["Ga", 0.3333, 0.6667, 0.3806], ["Ga", 0.3333, 0.1667, 0.3806], ["Ga", 0.5, 0.5, 0.3806], ["Ga", 0.6667, 0.8333, 0.3806], ["Ga", 0.5, 0.0, 0.3806], ["Ga", 0.6667, 0.3333, 0.3806], ["Ga", 0.8333, 0.6667, 0.3806], ["Ga", 0.8333, 0.1667, 0.3806], ["N", 0.1667, 0.6667, 0.3668], ["N", 0.3333, 1.0, 0.3668], ["N", 0.1667, 0.1667, 0.3668], ["N", 0.3333, 0.5, 0.3668], ["N", 0.5, 0.8333, 0.3668], ["N", 0.5, 0.3333, 0.3668], ["N", 0.6667, 0.6667, 0.3668], ["N", 0.8333, 1.0, 0.3668], ["N", 0.6667, 0.1667, 0.3668], ["N", 0.8333, 0.5, 0.3668], ["N", 0.0, 0.8333, 0.3668], ["N", 1.0, 0.3333, 0.3668], ["H", 0.3333, 1.0, 0.3448], ["H", 0.1667, 0.1667, 0.3448], ["H", 0.3333, 0.5, 0.3448], ["H", 0.5, 0.8333, 0.3448], ["H", 0.6667, 0.6667, 0.3448], ["H", 0.6667, 0.1667, 0.3448], ["H", 0.8333, 0.5, 0.3448], ["H", 0.0, 0.8333, 0.3448], ["H", 1.0, 0.3333, 0.3448], ["Ga", 0.9957, 0.5033, 0.0011], ["Ga", 0.167, 0.8341, 0.0021], ["Ga", 0.0024, 0.0011, 0.0029], ["Ga", 0.1649, 0.3339, 0.0], ["Ga", 0.3264, 0.662, 0.9991], ["Ga", 0.3421, 0.1705, 0.998], ["Ga", 0.5027, 0.503, 0.9992], ["Ga", 0.6656, 0.8377, 0.9994], ["Ga", 0.4981, 0.0015, 0.0018], ["Ga", 0.6671, 0.3366, 0.9996], ["Ga", 0.8365, 0.6708, 0.9997], ["Ga", 0.8322, 0.1682, 0.0022], ["N", 0.1647, 0.6665, 0.0145], ["N", 0.3336, 0.0028, 0.0146], ["N", 0.1729, 0.1708, 0.0129], ["N", 0.3329, 0.499, 0.013], ["N", 0.495, 0.8303, 0.0133], ["N", 0.5016, 0.3369, 0.014], ["N", 0.6692, 0.6725, 0.0127], ["N", 0.8333, 0.0007, 0.0148], ["N", 0.6661, 0.1693, 0.0141], ["N", 0.8313, 0.5033, 0.0145], ["N", 0.0001, 0.8343, 0.015], ["N", 0.9992, 0.336, 0.0142], ["Ga", 0.1668, 0.6666, 0.0562], ["Ga", 0.3335, 0.0011, 0.0563], ["Ga", 0.169, 0.168, 0.0556], ["Ga", 0.3338, 0.5, 0.0555], ["Ga", 0.4992, 0.8323, 0.0557], ["Ga", 0.5001, 0.3337, 0.0556], ["Ga", 0.6672, 0.6674, 0.0553], ["Ga", 0.8328, 0.9994, 0.0565], ["Ga", 0.6666, 0.1676, 0.0562], ["Ga", 0.8328, 0.5004, 0.0561], ["Ga", 0.9996, 0.8327, 0.0566], ["Ga", 0.0003, 0.334, 0.0562], ["N", 0.0, 0.5, 0.0697], ["N", 0.1667, 0.8333, 0.0697], ["N", 0.0, 0.0, 0.0697], ["N", 0.1667, 0.3333, 0.0697], ["N", 0.3333, 0.6667, 0.0697], ["N", 0.3333, 0.1667, 0.0697], ["N", 0.5, 0.5, 0.0697], ["N", 0.6667, 0.8333, 0.0697], ["N", 0.5, 0.0, 0.0697], ["N", 0.6667, 0.3333, 0.0697], ["N", 0.8333, 0.6667, 0.0697], ["N", 0.8333, 0.1667, 0.0697], ["Ga", 0.0, 0.5, 0.1119], ["Ga", 0.1667, 0.8333, 0.1119], ["Ga", 0.0, 0.0, 0.1119], ["Ga", 0.1667, 0.3333, 0.1119], ["Ga", 0.3333, 0.6667, 0.1119], ["Ga", 0.3333, 0.1667, 0.1119], ["Ga", 0.5, 0.5, 0.1119], ["Ga", 0.6667, 0.8333, 0.1119], ["Ga", 0.5, 0.0, 0.1119], ["Ga", 0.6667, 0.3333, 0.1119], ["Ga", 0.8333, 0.6667, 0.1119], ["Ga", 0.8333, 0.1667, 0.1119], ["N", 0.1667, 0.6667, 0.1257], ["N", 0.3333, 1.0, 0.1257], ["N", 0.1667, 0.1667, 0.1257], ["N", 0.3333, 0.5, 0.1257], ["N", 0.5, 0.8333, 0.1257], ["N", 0.5, 0.3333, 0.1257], ["N", 0.6667, 0.6667, 0.1257], ["N", 0.8333, 1.0, 0.1257], ["N", 0.6667, 0.1667, 0.1257], ["N", 0.8333, 0.5, 0.1257], ["N", 0.0, 0.8333, 0.1257], ["N", 1.0, 0.3333, 0.1257], ["Ga", 0.1667, 0.6667, 0.1678], ["Ga", 0.3333, 1.0, 0.1678], ["Ga", 0.1667, 0.1667, 0.1678], ["Ga", 0.3333, 0.5, 0.1678], ["Ga", 0.5, 0.8333, 0.1678], ["Ga", 0.5, 0.3333, 0.1678], ["Ga", 0.6667, 0.6667, 0.1678], ["Ga", 0.8333, 1.0, 0.1678], ["Ga", 0.6667, 0.1667, 0.1678], ["Ga", 0.8333, 0.5, 0.1678], ["Ga", 0.0, 0.8333, 0.1678], ["Ga", 1.0, 0.3333, 0.1678], ["N", 0.0, 0.5, 0.1816], ["N", 0.1667, 0.8333, 0.1816], ["N", 0.0, 0.0, 0.1816], ["N", 0.1667, 0.3333, 0.1816], ["N", 0.3333, 0.6667, 0.1816], ["N", 0.3333, 0.1667, 0.1816], ["N", 0.5, 0.5, 0.1816], ["N", 0.6667, 0.8333, 0.1816], ["N", 0.5, 0.0, 0.1816], ["N", 0.6667, 0.3333, 0.1816], ["N", 0.8333, 0.6667, 0.1816], ["N", 0.8333, 0.1667, 0.1816], ["Ga", 0.0, 0.5, 0.2238], ["Ga", 0.1667, 0.8333, 0.2238], ["Ga", 0.0, 0.0, 0.2238], ["Ga", 0.1667, 0.3333, 0.2238], ["Ga", 0.3333, 0.6667, 0.2238], ["Ga", 0.3333, 0.1667, 0.2238], ["Ga", 0.5, 0.5, 0.2238], ["Ga", 0.6667, 0.8333, 0.2238], ["Ga", 0.5, 0.0, 0.2238], ["Ga", 0.6667, 0.3333, 0.2238], ["Ga", 0.8333, 0.6667, 0.2238], ["Ga", 0.8333, 0.1667, 0.2238], ["N", 0.1667, 0.6667, 0.2376], ["N", 0.3333, 1.0, 0.2376], ["N", 0.1667, 0.1667, 0.2376], ["N", 0.3333, 0.5, 0.2376], ["N", 0.5, 0.8333, 0.2376], ["N", 0.5, 0.3333, 0.2376], ["N", 0.6667, 0.6667, 0.2376], ["N", 0.8333, 1.0, 0.2376], ["N", 0.6667, 0.1667, 0.2376], ["N", 0.8333, 0.5, 0.2376], ["N", 0.0, 0.8333, 0.2376], ["N", 1.0, 0.3333, 0.2376], ["H", 0.3333, 1.0, 0.2595], ["H", 0.1667, 0.1667, 0.2595], ["H", 0.3333, 0.5, 0.2595], ["H", 0.5, 0.8333, 0.2595], ["H", 0.6667, 0.6667, 0.2595], ["H", 0.6667, 0.1667, 0.2595], ["H", 0.8333, 0.5, 0.2595], ["H", 0.0, 0.8333, 0.2595], ["H", 1.0, 0.3333, 0.2595], ["O", 0.2863, 0.8223, 0.6874], ["O", 0.3357, 0.7141, 0.7415], ["O", 0.0022, 0.2517, 0.7569], ["O", 0.2037, 0.0019, 0.9232], ["Al", 0.7746, 0.5523, 0.8845], ["Al", 0.0295, 0.5064, 0.8936], ["Al", 0.655, 0.0099, 0.9469], ["O", 0.6468, 0.631, 0.8805], ["Dy", 0.4414, 0.9485, 0.7432], ["Al", 0.6787, 0.5318, 0.6579], ["Al", 0.4469, 0.1133, 0.8095], ["O", 0.4966, 0.684, 0.6934], ["Al", 0.2037, 0.6622, 0.662], ["Al", 0.2022, 0.5492, 0.8333], ["Al", 0.7148, 0.2334, 0.7758], ["O", 0.8256, 0.2256, 0.8014], ["O", 0.4368, 0.9593, 0.7923], ["Al", 0.0877, 0.3065, 0.7912], ["O", 0.8145, 0.9611, 0.785], ["O", 0.8411, 0.5513, 0.8073], ["Al", 0.5211, 0.3592, 0.9416], ["O", 0.0669, 0.8657, 0.6868], ["O", 0.7972, 0.8271, 0.6802], ["Al", 0.8498, 0.9928, 0.6957], ["Al", 0.2303, 0.1052, 0.7337], ["Al", 0.6574, 0.0192, 0.6555], ["Dy", 0.6734, 0.6982, 0.9303], ["O", 0.9181, 0.8477, 0.9143], ["O", 0.7123, 0.3903, 0.8661], ["O", 0.5022, 0.0028, 0.9616], ["Dy", 0.0077, 0.3298, 0.6706], ["O", 0.9574, 0.3498, 0.9149], ["O", 0.0578, 0.5082, 0.8573], ["Al", 0.7061, 0.1677, 0.712], ["O", 0.2748, 0.6162, 0.9609], ["O", 0.6658, 0.112, 0.7479], ["Dy", 0.8207, 0.0526, 0.8286], ["O", 0.0475, 0.1553, 0.8121], ["O", 0.19, 0.5335, 0.6915], ["O", 0.175, 0.8595, 0.9631], ["Al", 0.5104, 0.6929, 0.6567], ["Al", 0.8512, 0.1861, 0.8981], ["O", 0.7078, 0.028, 0.6917], ["O", 0.1525, 0.1116, 0.878], ["Al", 0.9394, 0.0643, 0.7588], ["Al", 0.1434, 0.1336, 0.6645], ["O", 0.8672, 0.3172, 0.7057], ["Al", 0.1008, 0.4586, 0.9439], ["O", 0.8691, 0.9507, 0.7297], ["O", 0.8232, 0.1354, 0.9623], ["O", 0.309, 0.73, 0.8363], ["O", 0.5363, 0.1303, 0.7018], ["O", 0.2418, 0.1613, 0.6969], ["Al", 0.3953, 0.385, 0.7623], ["O", 0.9222, 0.5693, 0.9068], ["O", 0.8493, 0.9354, 0.8651], ["O", 0.3932, 0.5183, 0.7405], ["O", 0.0516, 0.5192, 0.6439], ["O", 0.5184, 0.4421, 0.7909], ["Al", 0.4575, 0.8363, 0.8167], ["Al", 0.9851, 0.9964, 0.8905], ["Al", 0.2899, 0.1513, 0.9012], ["O", 0.3619, 0.865, 0.918], ["Dy", 0.4099, 0.4888, 0.8823], ["O", 0.0235, 0.9826, 0.6414], ["O", 0.2542, 0.9582, 0.7339], ["O", 0.9786, 0.4985, 0.961], ["O", 0.3495, 0.6679, 0.6424], ["O", 0.5252, 0.5066, 0.9602], ["O", 0.8089, 0.1677, 0.6423], ["O", 0.0461, 0.8797, 0.8098], ["O", 0.3967, 0.2588, 0.7403], ["Al", 0.3697, 0.3575, 0.8192], ["O", 0.4512, 0.3508, 0.8521], ["O", 0.7496, 0.7474, 0.8192], ["Al", 0.3426, 0.701, 0.9269], ["O", 0.7296, 0.6477, 0.7652], ["O", 0.6827, 0.3677, 0.9605], ["O", 0.6361, 0.8577, 0.6412], ["O", 0.4943, 0.1107, 0.8451], ["O", 0.5006, 0.723, 0.7973], ["Al", 0.3385, 0.9864, 0.943], ["Dy", 0.9805, 0.4589, 0.743], ["Al", 0.3235, 0.9547, 0.659], ["O", 0.4528, 0.1505, 0.8961], ["Al", 0.5336, 0.2617, 0.8653], ["O", 0.7753, 0.4011, 0.7587], ["O", 0.2672, 0.3587, 0.7873], ["O", 0.8404, 0.6674, 0.6431], ["Al", 0.6954, 0.778, 0.7842], ["O", 0.3115, 0.1578, 0.8083], ["O", 0.4958, 0.0038, 0.6438], ["Al", 0.1278, 0.0546, 0.8012], ["O", 0.112, 0.3141, 0.9598], ["O", 0.1092, 0.0731, 0.7618], ["O", 0.3989, 0.1779, 0.9596], ["Dy", 0.6993, 0.7033, 0.721], ["O", 0.8779, 0.6896, 0.858], ["O", 0.189, 0.5605, 0.9115], ["Al", 0.0409, 0.8803, 0.9425], ["O", 0.174, 0.2906, 0.6445], ["Al", 0.8344, 0.5165, 0.9426], ["Al", 0.7607, 0.7593, 0.8568], ["Dy", 0.4982, 0.9718, 0.8791], ["O", 0.6366, 0.5058, 0.6942], ["O", 0.4756, 0.6806, 0.9115], ["O", 0.9476, 0.1091, 0.9123], ["Dy", 0.862, 0.3858, 0.8328], ["O", 0.0081, 0.008, 0.9627], ["O", 0.68, 0.4956, 0.9193], ["O", 0.0408, 0.6522, 0.7265], ["O", 0.6777, 0.0604, 0.9105], ["O", 0.6561, 0.8555, 0.9591], ["Al", 0.1458, 0.8114, 0.7116], ["O", 0.3836, 0.3295, 0.9141], ["O", 0.5938, 0.9243, 0.8413], ["Dy", 0.475, 0.278, 0.6922], ["O", 0.3133, 0.112, 0.6476], ["O", 0.0925, 0.4624, 0.8024], ["O", 0.5985, 0.2594, 0.7963], ["Al", 0.6991, 0.4839, 0.7823], ["O", 0.8418, 0.2095, 0.8617], ["O", 0.638, 0.3657, 0.6456], ["O", 0.1975, 0.8073, 0.6393], ["O", 0.6078, 0.7872, 0.7495], ["O", 0.3015, 0.4627, 0.8405], ["O", 0.9987, 0.1347, 0.6829], ["Al", 0.4425, 0.672, 0.7625], ["Al", 0.3406, 0.6055, 0.7128], ["Al", 0.9797, 0.1419, 0.9487], ["O", 0.5435, 0.5616, 0.6425], ["Al", 0.9375, 0.8279, 0.6627], ["Al", 0.9058, 0.7233, 0.8198], ["O", 0.8696, 0.6864, 0.9594]]}, "structure_after_r2scan": {"lattice_angstrom": [[9.567, 5.524, 0.0], [-9.567, 5.524, 0.0], [0.0, 0.0, 46.424]], "sites_fractional": [["Ga", 0.0016, 0.5014, 0.6043], ["Ga", 0.1647, 0.8271, 0.6013], ["Ga", 0.0008, 0.9958, 0.6041], ["Ga", 0.1653, 0.3259, 0.6062], ["Ga", 0.3292, 0.6646, 0.6022], ["Ga", 0.332, 0.1587, 0.6075], ["Ga", 0.4986, 0.5003, 0.6037], ["Ga", 0.6631, 0.8335, 0.6022], ["Ga", 0.4945, 0.9967, 0.6023], ["Ga", 0.6601, 0.3331, 0.6073], ["Ga", 0.8323, 0.6638, 0.6023], ["Ga", 0.8289, 0.167, 0.6033], ["N", 0.1645, 0.662, 0.5881], ["N", 0.3306, 0.9982, 0.5896], ["N", 0.168, 0.1615, 0.5914], ["N", 0.3294, 0.495, 0.591], ["N", 0.4962, 0.8318, 0.5887], ["N", 0.4929, 0.3298, 0.5917], ["N", 0.6662, 0.6675, 0.5897], ["N", 0.8342, 0.9997, 0.591], ["N", 0.6608, 0.168, 0.5906], ["N", 0.8305, 0.495, 0.5911], ["N", 0.9981, 0.8298, 0.5897], ["N", 0.0002, 0.3313, 0.5914], ["Ga", 0.1663, 0.6657, 0.5473], ["Ga", 0.3334, 0.001, 0.5481], ["Ga", 0.168, 0.1665, 0.5492], ["Ga", 0.3324, 0.4986, 0.5487], ["Ga", 0.4992, 0.8333, 0.5474], ["Ga", 0.4987, 0.332, 0.5493], ["Ga", 0.6665, 0.6667, 0.5479], ["Ga", 0.834, 0.0003, 0.5485], ["Ga", 0.6658, 0.1678, 0.5486], ["Ga", 0.8327, 0.4983, 0.5489], ["Ga", 0.9997, 0.8331, 0.5479], ["Ga", 0.0009, 0.3336, 0.549], ["N", 0.0, 0.5, 0.5346], ["N", 0.1667, 0.8333, 0.5346], ["N", 0.0, 0.0, 0.5346], ["N", 0.1667, 0.3333, 0.5346], ["N", 0.3333, 0.6667, 0.5346], ["N", 0.3333, 0.1667, 0.5346], ["N", 0.5, 0.5, 0.5346], ["N", 0.6667, 0.8333, 0.5346], ["N", 0.5, 0.0, 0.5346], ["N", 0.6667, 0.3333, 0.5346], ["N", 0.8333, 0.6667, 0.5346], ["N", 0.8333, 0.1667, 0.5346], ["Ga", 0.0, 0.5, 0.4925], ["Ga", 0.1667, 0.8333, 0.4925], ["Ga", 0.0, 0.0, 0.4925], ["Ga", 0.1667, 0.3333, 0.4925], ["Ga", 0.3333, 0.6667, 0.4925], ["Ga", 0.3333, 0.1667, 0.4925], ["Ga", 0.5, 0.5, 0.4925], ["Ga", 0.6667, 0.8333, 0.4925], ["Ga", 0.5, 0.0, 0.4925], ["Ga", 0.6667, 0.3333, 0.4925], ["Ga", 0.8333, 0.6667, 0.4925], ["Ga", 0.8333, 0.1667, 0.4925], ["N", 0.1667, 0.6667, 0.4787], ["N", 0.3333, 1.0, 0.4787], ["N", 0.1667, 0.1667, 0.4787], ["N", 0.3333, 0.5, 0.4787], ["N", 0.5, 0.8333, 0.4787], ["N", 0.5, 0.3333, 0.4787], ["N", 0.6667, 0.6667, 0.4787], ["N", 0.8333, 1.0, 0.4787], ["N", 0.6667, 0.1667, 0.4787], ["N", 0.8333, 0.5, 0.4787], ["N", 0.0, 0.8333, 0.4787], ["N", 1.0, 0.3333, 0.4787], ["Ga", 0.1667, 0.6667, 0.4365], ["Ga", 0.3333, 1.0, 0.4365], ["Ga", 0.1667, 0.1667, 0.4365], ["Ga", 0.3333, 0.5, 0.4365], ["Ga", 0.5, 0.8333, 0.4365], ["Ga", 0.5, 0.3333, 0.4365], ["Ga", 0.6667, 0.6667, 0.4365], ["Ga", 0.8333, 1.0, 0.4365], ["Ga", 0.6667, 0.1667, 0.4365], ["Ga", 0.8333, 0.5, 0.4365], ["Ga", 0.0, 0.8333, 0.4365], ["Ga", 1.0, 0.3333, 0.4365], ["N", 0.0, 0.5, 0.4228], ["N", 0.1667, 0.8333, 0.4228], ["N", 0.0, 0.0, 0.4228], ["N", 0.1667, 0.3333, 0.4228], ["N", 0.3333, 0.6667, 0.4228], ["N", 0.3333, 0.1667, 0.4228], ["N", 0.5, 0.5, 0.4228], ["N", 0.6667, 0.8333, 0.4228], ["N", 0.5, 0.0, 0.4228], ["N", 0.6667, 0.3333, 0.4228], ["N", 0.8333, 0.6667, 0.4228], ["N", 0.8333, 0.1667, 0.4228], ["Ga", 0.0, 0.5, 0.3806], ["Ga", 0.1667, 0.8333, 0.3806], ["Ga", 0.0, 0.0, 0.3806], ["Ga", 0.1667, 0.3333, 0.3806], ["Ga", 0.3333, 0.6667, 0.3806], ["Ga", 0.3333, 0.1667, 0.3806], ["Ga", 0.5, 0.5, 0.3806], ["Ga", 0.6667, 0.8333, 0.3806], ["Ga", 0.5, 0.0, 0.3806], ["Ga", 0.6667, 0.3333, 0.3806], ["Ga", 0.8333, 0.6667, 0.3806], ["Ga", 0.8333, 0.1667, 0.3806], ["N", 0.1667, 0.6667, 0.3668], ["N", 0.3333, 1.0, 0.3668], ["N", 0.1667, 0.1667, 0.3668], ["N", 0.3333, 0.5, 0.3668], ["N", 0.5, 0.8333, 0.3668], ["N", 0.5, 0.3333, 0.3668], ["N", 0.6667, 0.6667, 0.3668], ["N", 0.8333, 1.0, 0.3668], ["N", 0.6667, 0.1667, 0.3668], ["N", 0.8333, 0.5, 0.3668], ["N", 0.0, 0.8333, 0.3668], ["N", 1.0, 0.3333, 0.3668], ["H", 0.3333, 1.0, 0.3448], ["H", 0.1667, 0.1667, 0.3448], ["H", 0.3333, 0.5, 0.3448], ["H", 0.5, 0.8333, 0.3448], ["H", 0.6667, 0.6667, 0.3448], ["H", 0.6667, 0.1667, 0.3448], ["H", 0.8333, 0.5, 0.3448], ["H", 0.0, 0.8333, 0.3448], ["H", 1.0, 0.3333, 0.3448], ["Ga", 0.9979, 0.5041, 0.0011], ["Ga", 0.1689, 0.8352, 0.0019], ["Ga", 0.0043, 0.0018, 0.0027], ["Ga", 0.1673, 0.3352, 0.9999], ["Ga", 0.329, 0.6639, 0.999], ["Ga", 0.345, 0.1719, 0.9978], ["Ga", 0.5047, 0.5035, 0.9991], ["Ga", 0.6676, 0.8378, 0.9997], ["Ga", 0.4997, 0.0021, 0.0021], ["Ga", 0.6695, 0.3376, 0.9996], ["Ga", 0.8388, 0.6716, 0.9997], ["Ga", 0.8348, 0.1689, 0.0025], ["N", 0.1668, 0.6676, 0.0145], ["N", 0.3354, 0.0041, 0.0146], ["N", 0.175, 0.172, 0.0128], ["N", 0.3349, 0.5003, 0.0129], ["N", 0.4972, 0.8311, 0.0135], ["N", 0.5039, 0.3377, 0.0141], ["N", 0.6712, 0.6728, 0.0129], ["N", 0.8354, 0.0012, 0.0149], ["N", 0.6685, 0.1702, 0.0142], ["N", 0.8337, 0.5043, 0.0146], ["N", 0.0024, 0.8355, 0.015], ["N", 0.0016, 0.337, 0.0143], ["Ga", 0.1669, 0.6667, 0.0561], ["Ga", 0.3335, 0.0013, 0.0561], ["Ga", 0.1693, 0.1683, 0.0554], ["Ga", 0.3339, 0.5001, 0.0553], ["Ga", 0.4992, 0.8323, 0.0557], ["Ga", 0.5003, 0.3337, 0.0555], ["Ga", 0.6675, 0.6674, 0.0553], ["Ga", 0.833, 0.9994, 0.0565], ["Ga", 0.6668, 0.1679, 0.0561], ["Ga", 0.8331, 0.5005, 0.056], ["Ga", 0.9998, 0.8328, 0.0565], ["Ga", 0.0006, 0.3342, 0.0562], ["N", 0.0, 0.5, 0.0697], ["N", 0.1667, 0.8333, 0.0697], ["N", 0.0, 0.0, 0.0697], ["N", 0.1667, 0.3333, 0.0697], ["N", 0.3333, 0.6667, 0.0697], ["N", 0.3333, 0.1667, 0.0697], ["N", 0.5, 0.5, 0.0697], ["N", 0.6667, 0.8333, 0.0697], ["N", 0.5, 0.0, 0.0697], ["N", 0.6667, 0.3333, 0.0697], ["N", 0.8333, 0.6667, 0.0697], ["N", 0.8333, 0.1667, 0.0697], ["Ga", 0.0, 0.5, 0.1119], ["Ga", 0.1667, 0.8333, 0.1119], ["Ga", 0.0, 0.0, 0.1119], ["Ga", 0.1667, 0.3333, 0.1119], ["Ga", 0.3333, 0.6667, 0.1119], ["Ga", 0.3333, 0.1667, 0.1119], ["Ga", 0.5, 0.5, 0.1119], ["Ga", 0.6667, 0.8333, 0.1119], ["Ga", 0.5, 0.0, 0.1119], ["Ga", 0.6667, 0.3333, 0.1119], ["Ga", 0.8333, 0.6667, 0.1119], ["Ga", 0.8333, 0.1667, 0.1119], ["N", 0.1667, 0.6667, 0.1257], ["N", 0.3333, 1.0, 0.1257], ["N", 0.1667, 0.1667, 0.1257], ["N", 0.3333, 0.5, 0.1257], ["N", 0.5, 0.8333, 0.1257], ["N", 0.5, 0.3333, 0.1257], ["N", 0.6667, 0.6667, 0.1257], ["N", 0.8333, 1.0, 0.1257], ["N", 0.6667, 0.1667, 0.1257], ["N", 0.8333, 0.5, 0.1257], ["N", 0.0, 0.8333, 0.1257], ["N", 1.0, 0.3333, 0.1257], ["Ga", 0.1667, 0.6667, 0.1678], ["Ga", 0.3333, 1.0, 0.1678], ["Ga", 0.1667, 0.1667, 0.1678], ["Ga", 0.3333, 0.5, 0.1678], ["Ga", 0.5, 0.8333, 0.1678], ["Ga", 0.5, 0.3333, 0.1678], ["Ga", 0.6667, 0.6667, 0.1678], ["Ga", 0.8333, 1.0, 0.1678], ["Ga", 0.6667, 0.1667, 0.1678], ["Ga", 0.8333, 0.5, 0.1678], ["Ga", 0.0, 0.8333, 0.1678], ["Ga", 1.0, 0.3333, 0.1678], ["N", 0.0, 0.5, 0.1816], ["N", 0.1667, 0.8333, 0.1816], ["N", 0.0, 0.0, 0.1816], ["N", 0.1667, 0.3333, 0.1816], ["N", 0.3333, 0.6667, 0.1816], ["N", 0.3333, 0.1667, 0.1816], ["N", 0.5, 0.5, 0.1816], ["N", 0.6667, 0.8333, 0.1816], ["N", 0.5, 0.0, 0.1816], ["N", 0.6667, 0.3333, 0.1816], ["N", 0.8333, 0.6667, 0.1816], ["N", 0.8333, 0.1667, 0.1816], ["Ga", 0.0, 0.5, 0.2238], ["Ga", 0.1667, 0.8333, 0.2238], ["Ga", 0.0, 0.0, 0.2238], ["Ga", 0.1667, 0.3333, 0.2238], ["Ga", 0.3333, 0.6667, 0.2238], ["Ga", 0.3333, 0.1667, 0.2238], ["Ga", 0.5, 0.5, 0.2238], ["Ga", 0.6667, 0.8333, 0.2238], ["Ga", 0.5, 0.0, 0.2238], ["Ga", 0.6667, 0.3333, 0.2238], ["Ga", 0.8333, 0.6667, 0.2238], ["Ga", 0.8333, 0.1667, 0.2238], ["N", 0.1667, 0.6667, 0.2376], ["N", 0.3333, 1.0, 0.2376], ["N", 0.1667, 0.1667, 0.2376], ["N", 0.3333, 0.5, 0.2376], ["N", 0.5, 0.8333, 0.2376], ["N", 0.5, 0.3333, 0.2376], ["N", 0.6667, 0.6667, 0.2376], ["N", 0.8333, 1.0, 0.2376], ["N", 0.6667, 0.1667, 0.2376], ["N", 0.8333, 0.5, 0.2376], ["N", 0.0, 0.8333, 0.2376], ["N", 1.0, 0.3333, 0.2376], ["H", 0.3333, 1.0, 0.2595], ["H", 0.1667, 0.1667, 0.2595], ["H", 0.3333, 0.5, 0.2595], ["H", 0.5, 0.8333, 0.2595], ["H", 0.6667, 0.6667, 0.2595], ["H", 0.6667, 0.1667, 0.2595], ["H", 0.8333, 0.5, 0.2595], ["H", 0.0, 0.8333, 0.2595], ["H", 1.0, 0.3333, 0.2595], ["O", 0.2632, 0.8207, 0.6873], ["O", 0.3674, 0.7522, 0.7372], ["O", 0.9799, 0.2353, 0.7582], ["O", 0.2085, 0.006, 0.9233], ["Al", 0.7802, 0.5546, 0.8844], ["Al", 0.0305, 0.5082, 0.8939], ["Al", 0.6574, 0.0093, 0.9478], ["O", 0.6519, 0.6325, 0.8816], ["Dy", 0.4206, 0.9623, 0.7454], ["Al", 0.6718, 0.5285, 0.6586], ["Al", 0.4353, 0.1136, 0.8098], ["O", 0.4608, 0.6592, 0.692], ["Al", 0.1881, 0.6622, 0.6612], ["Al", 0.1874, 0.5314, 0.832], ["Al", 0.6992, 0.2233, 0.7753], ["O", 0.7873, 0.2, 0.8033], ["O", 0.419, 0.9586, 0.7934], ["Al", 0.0709, 0.2873, 0.7917], ["O", 0.7911, 0.9429, 0.7834], ["O", 0.8028, 0.5135, 0.8123], ["Al", 0.5257, 0.3621, 0.9412], ["O", 0.9935, 0.7939, 0.6941], ["O", 0.776, 0.8171, 0.6812], ["Al", 0.8211, 0.9773, 0.6975], ["Al", 0.2076, 0.1035, 0.7329], ["Al", 0.6481, 0.0076, 0.6554], ["Dy", 0.6754, 0.6978, 0.9301], ["O", 0.9216, 0.8504, 0.9141], ["O", 0.7158, 0.3872, 0.8688], ["O", 0.5043, 0.0031, 0.9622], ["Dy", 0.9828, 0.3297, 0.6703], ["O", 0.9593, 0.3511, 0.9147], ["O", 0.0527, 0.4938, 0.858], ["Al", 0.6837, 0.1604, 0.7112], ["O", 0.2792, 0.6209, 0.9607], ["O", 0.65, 0.104, 0.747], ["Dy", 0.7938, 0.0288, 0.8277], ["O", 0.0231, 0.135, 0.8123], ["O", 0.1596, 0.5343, 0.692], ["O", 0.1786, 0.8622, 0.963], ["Al", 0.4951, 0.6816, 0.657], ["Al", 0.8526, 0.1857, 0.8985], ["O", 0.6831, 0.0164, 0.6923], ["O", 0.154, 0.1112, 0.8777], ["Al", 0.9243, 0.0511, 0.7597], ["Al", 0.1083, 0.1339, 0.6661], ["O", 0.8462, 0.3091, 0.7057], ["Al", 0.1046, 0.4622, 0.9438], ["O", 0.8697, 0.9428, 0.7298], ["O", 0.8268, 0.1347, 0.9628], ["O", 0.2848, 0.7087, 0.8296], ["O", 0.5151, 0.1308, 0.702], ["O", 0.2116, 0.1428, 0.6953], ["Al", 0.3721, 0.3906, 0.7608], ["O", 0.9278, 0.5754, 0.9071], ["O", 0.8479, 0.9338, 0.8652], ["O", 0.336, 0.5122, 0.7423], ["O", 0.0369, 0.52, 0.6431], ["O", 0.5061, 0.4477, 0.7878], ["Al", 0.4398, 0.8277, 0.8147], ["Al", 0.9861, 0.998, 0.8899], ["Al", 0.2916, 0.1538, 0.9009], ["O", 0.3708, 0.8717, 0.9175], ["Dy", 0.4153, 0.494, 0.8811], ["O", 0.0179, 0.9759, 0.6441], ["O", 0.2298, 0.9566, 0.7327], ["O", 0.9818, 0.5003, 0.9612], ["O", 0.3352, 0.6644, 0.6421], ["O", 0.5287, 0.5077, 0.9603], ["O", 0.7961, 0.1599, 0.6422], ["O", 0.0216, 0.8624, 0.8083], ["O", 0.3699, 0.2656, 0.7372], ["Al", 0.3587, 0.3514, 0.8187], ["O", 0.4576, 0.3583, 0.8503], ["O", 0.728, 0.7389, 0.8209], ["Al", 0.3467, 0.7051, 0.9263], ["O", 0.7732, 0.6517, 0.773], ["O", 0.6866, 0.3696, 0.9607], ["O", 0.6257, 0.8465, 0.6412], ["O", 0.5107, 0.1282, 0.8434], ["O", 0.5047, 0.744, 0.7915], ["Al", 0.342, 0.9881, 0.9427], ["Dy", 0.9726, 0.4409, 0.7432], ["Al", 0.3242, 0.9572, 0.659], ["O", 0.4533, 0.1537, 0.8947], ["Al", 0.5377, 0.2702, 0.8648], ["O", 0.7747, 0.3953, 0.7599], ["O", 0.2491, 0.3425, 0.7882], ["O", 0.8285, 0.6658, 0.6426], ["Al", 0.6871, 0.7576, 0.7841], ["O", 0.2943, 0.1485, 0.8108], ["O", 0.4892, 0.9935, 0.6435], ["Al", 0.1105, 0.0397, 0.8021], ["O", 0.1148, 0.3169, 0.9599], ["O", 0.0968, 0.0683, 0.7629], ["O", 0.4035, 0.1809, 0.9595], ["Dy", 0.7756, 0.6978, 0.7245], ["O", 0.8759, 0.6834, 0.8561], ["O", 0.1904, 0.5658, 0.9116], ["Al", 0.0451, 0.8835, 0.9421], ["O", 0.1487, 0.2861, 0.6452], ["Al", 0.8378, 0.5192, 0.9426], ["Al", 0.7673, 0.7578, 0.8574], ["Dy", 0.5144, 0.9906, 0.8792], ["O", 0.6423, 0.503, 0.6954], ["O", 0.4775, 0.6795, 0.9117], ["O", 0.9519, 0.1116, 0.9122], ["Dy", 0.8546, 0.3691, 0.8343], ["O", 0.0122, 0.0104, 0.9627], ["O", 0.6851, 0.4979, 0.9198], ["O", 0.0496, 0.6503, 0.7344], ["O", 0.682, 0.0636, 0.9121], ["O", 0.6581, 0.8548, 0.9596], ["Al", 0.1288, 0.7974, 0.7136], ["O", 0.3891, 0.3339, 0.9132], ["O", 0.5674, 0.9072, 0.8416], ["Dy", 0.4548, 0.2772, 0.6904], ["O", 0.3277, 0.1179, 0.6476], ["O", 0.0642, 0.4336, 0.8041], ["O", 0.5678, 0.2505, 0.7896], ["Al", 0.6802, 0.4599, 0.7838], ["O", 0.8198, 0.1861, 0.8624], ["O", 0.6368, 0.3658, 0.6453], ["O", 0.1884, 0.8123, 0.6395], ["O", 0.6164, 0.7147, 0.7469], ["O", 0.294, 0.4545, 0.8403], ["O", 0.9647, 0.1277, 0.6838], ["Al", 0.4546, 0.6836, 0.7568], ["Al", 0.3154, 0.6075, 0.712], ["Al", 0.9836, 0.144, 0.9485], ["O", 0.5308, 0.5499, 0.6431], ["Al", 0.9174, 0.8181, 0.6643], ["Al", 0.8757, 0.6992, 0.8148], ["O", 0.8727, 0.6881, 0.9598]]}, "definitions": "The barrier for holes is the channel's valence edge less the insulator's, and that for electrons is the insulator's conduction edge less the channel's. By our own rule, the glass's valence edge passes over one filled level for every 20 anions, which in oxides usually puts it 0.2 to 0.7 eV under the highest, and with nitrogen can put it further. Its conduction edge passes over up to as many empty levels that are spread over fewer than ten atoms.", "run_times": ["r²SCAN and HSE06 on the channel's crystal in our DFT code (4 atoms): 11 s on 16 vCPUs (Intel Xeon).", "melt, quench and vibrations of the glass with PET-MAD, 6 runs (115 atoms): 1,027 to 2,901 s each on 4 vCPUs (AMD EPYC, Intel Xeon).", "r²SCAN relaxation of the glass in our DFT code, 6 runs (115 atoms): 144 to 357 s each on 16 vCPUs (AMD EPYC, Intel Xeon).", "levels of the glass in our DFT code, once with HSE06 and twice with dielectric-dependent PBE0, 6 runs (115 atoms): 161 to 325 s each on 16 vCPUs (AMD EPYC, Intel Xeon).", "melt and quench of the insulator on the channel with PET-MAD, 10 runs (302 atoms): 867 to 1,705 s each on 16 vCPUs (AMD EPYC, Intel Xeon).", "r²SCAN relaxation of the stack in our DFT code, 10 runs (392 atoms): 361 to 684 s each on 16 vCPUs (AMD EPYC, Intel Xeon)."]}